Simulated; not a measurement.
{"step": "the O vacancy + H₂ → 2 H on its cations", "site": "a vacancy of O", "place": "1.8 Å into the amorphous Al₂O₃ from interface 1, the upper As-terminated (001) face of GaAs under Al₂O₃", "stack": "Al₂O₃ on As-terminated GaAs(001)", "series": ["the reactions of one O vacancy (at O189, a vacancy of O) in a stack of Al₂O₃ on As-terminated GaAs(001), by the reagent"], "model": "The clean cell has 242 atoms and is 11.3 × 11.3 Å in the plane. It repeats 19 Å of GaAs and 12 Å of amorphous Al₂O₃, with no vacuum. The cell is a periodic stack of 19 Å of GaAs(001), at its own r²SCAN lattice in the plane, and 12 Å of amorphous Al₂O₃, of about 3.1 g/cm³. The channel's two faces have 12 As–Al and 4 As–H bonds, and 4 As–As between their own atoms. The film has just enough oxygen to close every shell. The learned potentials NEP89 and PET-MAD melted the film and cooled it over about 110 ps, with restraints that kept the faces' chosen bonds, the layers and a small dipole, and kept it from crystallising. It was chosen from several such quenches for a clean gap and a weak field in the channel, in r²SCAN. r²SCAN made and undid 24 defects in it, to let it settle, and relaxed its atoms and its period. A real interface has many local structures, and this is only one model. Its faces' As was allowed to bond to the film's metal but not to O, which sets a large dipole. Eight As atoms there are threefold. In HSE06 the film's bands, and probably its defects' levels with them, lie 1.0 eV lower against the channel than on a cation-terminated (001) face, and the barrier for electrons is 0.4 eV in place of 1.4. Measured barriers are nearer the latter.", "method": "Plane-wave PAW DFT in our DFT code, with waves that fade out about a cutoff of 510 eV and end at 561, the one k-point (¼, ¼, ¼) and 0.01 eV of Gaussian smearing. A model of springs sketched routes for this step, with its possible partners and the sides from which they meet. A learned potential followed those, and proposed 2 routes. The meta-GGA r²SCAN took a single point at each one's top, and relaxed the ends of each, with all atoms free in a fixed lattice. It ran a climbing-image nudged elastic band of five inner images on 1 of them. The screened hybrid HSE06 then relaxed that route's ends and band again. The values in the double range-separated hybrid HISS are single points on HSE06's structures. The values in r²SCAN+rVV10 and the GGA RPBE are single points on r²SCAN's structures. The periodic images of each stage's fitted dipole are removed by this study's own model of layered dielectrics. Every functional's start, top and end were solved with a search for lower electronic states. This is one step at one site of one model, and another mechanism can be lower. The energies have no vibrations, tunnelling or temperature.", "known_errors": "Against 10 measured activation energies of H₂'s reaction with dangling bonds and of the H's loss, with zero-point terms, HSE06 was 0.35 eV off on average (16% of their size). That missed our marks, but beat predicting no change between like cases. The others' mean misses were: HISS 0.36 eV (17%), r²SCAN 0.39 eV (18%). At the Si and Ge of a channel, its barriers counted from H₂ in the gas were on average 0.33 eV too low (21%), and its energies to free an H atom 0.48 eV too high (18%). Some of the measured barriers count from H₂ dissolved in the oxide, which could move that first error by 0.1 eV (6%) either way. Those are all in Si, SiGe, SiC or SiO₂, and no other material's, passivant's or step's energy was checked. In 162 cases drawn at random, a wider search from another seed found a top over 0.1 eV lower in r²SCAN for 11, by up to 1.05 eV (65% of its barrier). In 124 cases, VASP's r²SCAN barrier on the same structures differed by 0.01 eV on average (0.9%). A site alone was relaxed once from the clean stack's structure, with no search for lower forms. ", "conventions": "The reaction energy is the end's less the start's. Each is this route's own local minimum, with the reactants or the products side by side, and their lowest form can lie well under it. Atoms keep their numbers in the clean stack, but for added ones and the site's own H, which follow those, and z runs across the layers. Each near atom is given in one periodic image, so a bond may cross the cell's edge. An IAO charge is an atom's charge in our DFT code's intrinsic atomic orbitals.", "bonds_in_HSE06": {"broken": ["Al119–Al242", "O172–Al190", "H243–H244"], "formed": ["Al119–H244", "Al192–H243", "Al242–H244"]}, "barrier_eV": {"HSE06": 0.6, "HISS": 0.64}, "reverse_barrier_eV": {"HSE06": 1.09, "HISS": 1.31}, "reaction_energy_eV": {"HSE06": -0.49, "HISS": -0.67}, "agreement_of_the_functionals": {"spread_of_the_barrier": "0.12 eV, or 20% of HSE06's barrier", "all_give_the_reaction_energy_one_sign": true}, "paths": {"HSE06": {"distance_along_it_angstrom": [0.0, 0.65, 1.38, 2.2, 3.02, 3.77, 4.56], "uncorrected_energy_eV": [0.0, 0.03, 0.14, 0.3, 0.6, -0.22, -0.49], "lengths_angstrom": {"Al119–Al242": [2.64, 2.62, 2.6, 2.59, 2.69, 2.93, 2.99], "Al119–H243": [4.24, 4.16, 3.75, 3.27, 2.87, 3.01, 2.88], "Al119–H244": [3.63, 3.45, 3.05, 2.56, 1.99, 1.63, 1.6], "O172–Al190": [2.11, 2.58, 2.72, 2.79, 2.83, 2.84, 2.83], "Al192–H243": [3.13, 2.99, 2.49, 2.0, 1.71, 1.6, 1.63], "Al242–H244": [2.64, 2.55, 2.38, 2.29, 1.97, 1.7, 1.68], "H243–H244": [0.75, 0.76, 0.76, 0.78, 1.01, 1.75, 2.04]}}}, "rates": {"about": "Estimates as (kT/h) exp(−barrier/kT), with any zero-point term above, and with no entropy or tunnelling. They are for atoms that already lie as at that end, so the supply of a reactant isn't in them. A barrier under 0.15 eV has none, nor has a path with no top between its ends, or an end that is held or that lies over a dip. The isotope ratio is from the harmonic partition functions of the modes above. An error of 0.1 eV is a factor of 18 at 125 °C, and of 6 at 400 °C.", "forward at 125 °C": {"log10_per_second": {"HSE06": 5.6, "HISS": 5.1}, "spread_in_decades": 1.5, "rate_over_that_with_D_for_every_moving_H": 2.3}, "forward at 400 °C": {"log10_per_second": {"HSE06": 8.8, "HISS": 8.5}, "spread_in_decades": 0.9, "rate_over_that_with_D_for_every_moving_H": 2.1}, "reverse at 125 °C": {"log10_per_second": {"HSE06": 0.1, "HISS": -2.7}, "spread_in_decades": 5.2, "rate_over_that_with_D_for_every_moving_H": 2.1}, "reverse at 400 °C": {"log10_per_second": {"HSE06": 5.6, "HISS": 3.9}, "spread_in_decades": 3.1, "rate_over_that_with_D_for_every_moving_H": 1.7}}, "electrons_in_HSE06": {"gap of GaAs, eV": 1.25, "start": {"iao_charges": {"H243": 0.04, "H244": -0.01, "Al119": 0.89, "Al242": 0.71, "Al192": 1.03}}, "top": {"iao_charges": {"H243": -0.13, "H244": 0.01, "Al119": 0.99, "Al242": 0.79, "Al192": 0.97}}, "end": {"iao_charges": {"H243": -0.27, "H244": -0.24, "Al119": 1.26, "Al242": 0.97, "Al192": 0.9}}}, "ends_in_HSE06": {"start": [{"atom": "H243", "bonds_angstrom": {"H244": 0.754}}, {"atom": "H244", "bonds_angstrom": {"H243": 0.754}}, {"atom": "Al119", "bonds_angstrom": {"O241": 1.797, "O238": 1.827, "O164": 1.839, "Al242": 2.642}, "bond_angles_degrees": [94.7, 96.1, 98.7, 113.6, 119.0, 129.9]}, {"atom": "Al242", "bonds_angstrom": {"O155": 1.811, "O188": 1.875, "As100": 2.456, "Al119": 2.642}, "bond_angles_degrees": [85.1, 96.4, 112.2, 112.6, 112.6, 129.1]}, {"atom": "Al192", "bonds_angstrom": {"O218": 1.733, "O164": 1.793, "As103": 2.381}, "bond_angles_degrees": [117.2, 119.2, 121.7]}], "end": [{"atom": "H243", "bonds_angstrom": {"Al192": 1.629}}, {"atom": "H244", "bonds_angstrom": {"Al119": 1.596, "Al242": 1.678}, "bond_angles_degrees": [132.1]}, {"atom": "Al119", "bonds_angstrom": {"H244": 1.596, "O241": 1.749, "O164": 1.754, "O238": 1.764}, "bond_angles_degrees": [95.5, 101.3, 108.5, 109.1, 113.6, 124.3]}, {"atom": "Al242", "bonds_angstrom": {"H244": 1.678, "O155": 1.785, "O188": 1.821, "As100": 2.394}, "bond_angles_degrees": [89.7, 100.8, 102.4, 116.6, 120.5, 123.4]}, {"atom": "Al192", "bonds_angstrom": {"H243": 1.629, "O218": 1.772, "O164": 1.892, "As103": 2.407}, "bond_angles_degrees": [102.5, 104.4, 107.0, 109.8, 111.7, 119.9]}]}, "near_atoms_in_HSE06_angstrom": {"start": {"H244": [0.94, 0.41, -1.43], "H243": [1.52, 0.9, -1.46], "Al242": [-1.14, 1.31, -0.07], "Al119": [-1.33, -1.12, 0.95], "Al192": [1.28, -1.83, 0.06], "O164": [-0.19, -2.56, 0.79], "O188": [-0.04, 2.73, 0.45], "O218": [2.46, -1.16, 1.14], "As100": [-1.65, 1.36, -2.47], "O186": [3.04, 1.27, 0.48], "Al144": [1.91, 2.6, 0.67], "O241": [-1.54, -1.14, 2.73], "Al165": [2.54, 0.37, 2.19], "O155": [-2.85, 1.51, 0.5], "O238": [-3.1, -1.35, 0.58], "Al226": [-0.39, -0.05, 3.58], "As103": [1.8, -2.31, -2.22], "O228": [-1.21, 1.38, 3.32], "Al128": [-0.74, -4.14, 1.49], "Al206": [-4.16, 0.22, 0.73], "Ga93": [0.31, 2.3, -3.74], "As101": [1.68, 3.57, -2.12], "Al134": [-0.9, 4.26, 0.91], "Al230": [4.31, -1.44, 1.26], "Al124": [-3.22, -0.93, 3.32], "Ga96": [3.24, -0.63, -3.54], "Al210": [-3.73, -2.94, 1.15], "O139": [-2.47, -4.19, 1.15], "O172": [-0.46, -4.32, 3.19], "As104": [4.21, 1.33, -2.5], "Al127": [-3.88, 3.06, 0.77], "Al213": [3.47, -3.72, -1.09], "O126": [2.85, -4.51, 0.49], "Al190": [0.12, 5.08, 3.78]}, "top, those over 0.1 Å from the start": {"H244": [0.0, 0.0, 0.0], "H243": [0.83, -0.1, -0.56], "Al242": [-1.28, 1.49, -0.07], "Al119": [-1.44, -1.01, 0.93], "Al192": [1.3, -1.67, -0.08], "O164": [-0.25, -2.35, 0.63], "O188": [-0.13, 2.84, 0.46], "O241": [-1.61, -1.03, 2.7], "O155": [-2.96, 1.59, 0.52], "O238": [-3.19, -1.28, 0.56], "As103": [1.88, -2.4, -2.28], "Al128": [-0.75, -3.93, 1.46], "Al206": [-4.25, 0.28, 0.74], "Al134": [-0.94, 4.39, 0.95], "O172": [-0.47, -3.83, 3.14], "Al127": [-3.96, 3.13, 0.8], "Al190": [0.18, 4.86, 3.89]}, "end, those over 0.1 Å from the start": {"H244": [-0.88, 0.32, 0.88], "H243": [0.66, 0.09, -0.42], "Al242": [-1.26, 1.58, -0.16], "Al119": [-1.49, -1.15, 1.05], "Al192": [1.22, -1.41, -0.13], "O164": [-0.25, -2.32, 0.63], "O188": [-0.13, 2.88, 0.44], "O241": [-1.63, -1.08, 2.79], "O155": [-2.92, 1.61, 0.5], "O238": [-3.18, -1.27, 0.57], "Al128": [-0.73, -3.93, 1.45], "Al206": [-4.23, 0.3, 0.75], "Ga93": [0.36, 2.21, -3.73], "As101": [1.71, 3.47, -2.09], "Al134": [-0.94, 4.41, 0.96], "Al124": [-3.3, -0.88, 3.37], "O139": [-2.49, -4.07, 1.13], "O172": [-0.48, -3.84, 3.13], "Al127": [-3.95, 3.13, 0.8], "Al190": [0.19, 4.86, 3.89]}}, "run_times": ["r²SCAN relaxation in our DFT code (242 atoms): 146 s on 16 vCPUs (AMD EPYC).", "r²SCAN single point with a search for lower states in our DFT code, 5 runs (241 to 243 atoms): 100 to 189 s each on 32 vCPUs (AMD EPYC, AMD EPYC 9755).", "sketches of the reaction's routes from a model of springs: 5 s on 2 vCPUs (AMD EPYC).", "searches for saddles and their ends with a learned potential, and not DFT (243 atoms): 89 s on one shared H100.", "r²SCAN single point in our DFT code, 2 runs (243 atoms): 101 to 191 s each on 16 vCPUs (Intel Xeon 6975P-C, Intel Xeon Platinum 8259CL).", "r²SCAN relaxation of a reaction's end in our DFT code, 5 runs (241 to 243 atoms): 126 to 255 s each on 16 vCPUs (AMD EPYC, AMD EPYC 9R45, Intel Xeon).", "r²SCAN elastic band in our DFT code (243 atoms): 1,909 s on 32 vCPUs (Intel Xeon).", "HSE06 relaxation in our DFT code (242 atoms): 32 s on one H200.", "HSE06 single point with a search for lower states in our DFT code (242 atoms): 48 s on one H200.", "HSE06 relaxation of a reaction's end in our DFT code, 3 runs (241 to 243 atoms): 274 to 516 s each on 32 vCPUs (AMD EPYC, AMD EPYC 9755, Intel Xeon).", "HSE06 elastic band in our DFT code (243 atoms): 129 s on one H100.", "HSE06 single point with a search for lower states in our DFT code, 4 runs (241 to 243 atoms): 935 to 1,635 s each on 32 vCPUs (AMD EPYC, Intel Xeon).", "HISS single point with a search for lower states in our DFT code, 4 runs (241 to 243 atoms): 999 to 2,264 s each on 32 vCPUs (AMD EPYC, Intel Xeon).", "HISS single point with a search for lower states in our DFT code (242 atoms): 74 s on one H200.", "RPBE single point with a search for lower states in our DFT code, 5 runs (241 to 243 atoms): 97 to 111 s each on 32 vCPUs (AMD EPYC).", "r²SCAN+rVV10 single point with a search for lower states in our DFT code, 5 runs (241 to 243 atoms): 103 to 194 s each on 32 vCPUs (AMD EPYC, AMD EPYC 9755).", "r²SCAN displacements of hydrogen in our DFT code, 3 runs (243 atoms): 363 to 626 s each on 16 vCPUs (AMD EPYC)."]}